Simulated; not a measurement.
{"formula": "BaCaBiH", "space_group": "P4/nmm", "property": "electric field gradients and quadrupole couplings", "method": {"name": "r²SCAN+rVV10", "program": "dft", "known_error": "In our tests on 74 crystals, 83 quadrupole couplings of various elements lay typically 10% from the measured ones, and within 25% four times in five, though small ones can be far off."}, "notes": ["The gradients are for atoms at rest. Vzz is the tensor's principal value of largest size. A coupling is the size of eQVzz/h, for the isotope's tabulated quadrupole moment Q (Stone, IAEA, INDC(NDS)-0833, 2021, and for Bi arXiv:2503.19488). The gradients are calculated with harder PAW data than usual, which can change the gradients at elements other than Bi by about a tenth.", "Spin–orbit coupling is left out, which can move the gradients at and beside Bi. In our tests it moved some heavy elements' by next to nothing, and Bi's in Bi₂Se₃ by over half.", "Our tests had no ²H.", "The remaining notes are on the crystal's structure and ground state.", "Without spin–orbit coupling, the gap in r²SCAN+rVV10 of a compound of Pb, Bi or Po can be far wider than the real one, as it is in PbTe and Bi₂Te₃.", "With spin–orbit coupling a gap in r²SCAN+rVV10 is usually too narrow, so it needn't be nearer the real one than the gap without."], "values": {"sites": {"Ba": {"Vzz_1e21_V_per_m2": 7.11, "asymmetry": 0.0, "isotope": "137Ba", "quadrupole_coupling_size_MHz": 40.6, "highest_NQR_line_MHz": 20.3}, "Ca": {"Vzz_1e21_V_per_m2": -0.33, "asymmetry": 0.0, "isotope": "43Ca", "quadrupole_coupling_size_MHz": 0.329, "highest_NQR_line_MHz": 0.071}, "Bi": {"Vzz_1e21_V_per_m2": 10.4, "asymmetry": 0.0, "Vzz_axis": "along c", "isotope": "209Bi", "quadrupole_coupling_size_MHz": 106, "highest_NQR_line_MHz": 17.6}, "H": {"Vzz_1e21_V_per_m2": -0.126, "asymmetry": 0.0, "isotope": "2H", "quadrupole_coupling_size_MHz": 0.0087, "highest_NQR_line_MHz": 0.0065}}}, "structure": {"origin_choice": 2, "cell": {"a": 5.023, "c": 9.494}, "sites": [["Ba", "2c", 0.25, 0.25, 0.387], ["Ca", "2a", 0.75, 0.25, 0], ["Bi", "2c", 0.25, 0.25, 0.7946], ["H", "2b", 0.75, 0.25, 0.5]], "relaxed_in": "r²SCAN+rVV10", "starting_structure": "a calculated one from the Alexandria database"}, "ground_state": {"method": "r²SCAN+rVV10", "program": "dft", "energy_above_hull_meV_per_atom": 77, "magnetic_order": "none"}, "notes_on_the_results": {"notes": ["By Löwdin's projections, Bi's p orbital along the axis of Vzz holds 1.32 electrons, and the two across it 1.39 each on average. These counts move charge from anions to cations, so they compare only between sites with like neighbours, and to about 0.03 electron. In our tests an imbalance of under 0.2 electron followed the gradient poorly."]}, "run_times": {"this_property": ["r²SCAN+rVV10 single point with electric field gradients (8 atoms, 192 k-points, 800 eV cutoff): 19 s on 4 vCPUs (AMD EPYC).", "r²SCAN+rVV10 single point (8 atoms, 192 k-points): 9 s on 4 vCPUs (AMD EPYC).", "Together these used 1.9 vCPU-minutes."]}}